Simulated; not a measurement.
{"material": "CuZn(110) on ZrC(001) (rock salt structure)", "family": "metal films on conducting carbides and nitrides", "design": {"metal": "CuZn(110)", "substrate": "ZrC(001)"}, "interface": "CuZn(110) on ZrC(001) (rock salt structure)", "metal_structure": "caesium chloride", "model": "A clean film on a clean face, at 0 K. It is strained to a common cell with at least six of its atoms to a layer, and never to a smaller one or a multiple of that, even where the two lattices match, so it usually meets the face at many different sites. The work of adhesion is the work to part them, or twice the metal's surface energy if that is less. The contact angle follows from it by the Young–Dupré equation.", "method": "r²SCAN+rVV10 with PAW at 450 eV, in the DFT code. The learned potential PET-MAD searched for the face's reconstruction and the film's placing, and DFT relaxed the lowest that it found, with the ceramic's lower half held and the film's outer layers rigid. There is no dipole correction. Each material's crystal and surface energy, and an insulator's band edges, were calculated once beforehand, and aren't among this design's timed runs.", "check_against_measurements": {"summary": "The work of adhesion was compared with published wetting, mostly read at second hand (Samsonov 1980, Xiao 1996, Nicholas 1998, Frage 2002, and others). Nearly all is of liquid drops, whose works were divided by 0.78, the median ratio of the liquids' measured tensions to the calculated surface energies. Only six pairs on these crystals were scored, too few for a verdict. Changes between Ag, Cu, Co and Ni on TiN were 0.89 J/m² off, against 1.68 for predicting none. The one change of substrate was 2.7 J/m² off, against a single doubtful angle for Co on ZrN, so the least change is supported only for a change of metal. On TiN and TiC, Ag, Cu, Co and Sn came out 0.5 to 1.2 J/m² too high. Pairs that reacted in the laboratory or were disputed were left out, though some are allowed here, such as Co on TiC. The angle was not scored, and the height is unchecked. Those six are all on the rock salt structure. Two that were found later, Cu on Mo₂C and Ag on Ti₂SnC, were missed by 0.1 and 0.2 J/m². The second was calculated to wet fully, so its value is just twice silver's surface energy. The other structures are unchecked, as are films of Sb, Bi and compounds.", "properties": {"work of adhesion": {"bar": "missed, with an error in a change of 1.30 J/m² where at most 0.45 was allowed, on 4 independent changes where 8 were needed", "least_change_taken_as_resolved": "1.5 J/m²"}}}, "warnings": ["The film is perfectly ordered, and none of its elements is let gather at a face. Its contact angle is only formal."], "work_of_adhesion_J_per_m2": 2.27, "work_to_part_J_per_m2": 2.27, "work_to_part_before_sides_relax_J_per_m2": 2.95, "work_to_part_by_PET_MAD_J_per_m2": 1.91, "given_back_as_sides_relax_J_per_m2": {"film": 0.66, "ceramic": 0.02}, "contact_angle_degrees": 66, "metal_surface_energy_J_per_m2": 1.61, "ceramic_surface_energy_mean_of_both_faces_J_per_m2": 2.0, "first_layer_above_highest_ceramic_atom_angstrom": 2.32, "first_layer_to_nearest_ceramic_atom": {"Cu–Zr": {"least_angstrom": 2.77, "mean_angstrom": 2.87, "film_atoms": 8, "film_atoms_near_the_least": 8, "near_means_within_angstrom": 0.35}, "Cu–C": {"least_angstrom": 1.99, "mean_angstrom": 2.54, "film_atoms": 8, "film_atoms_near_the_least": 5, "near_means_within_angstrom": 0.35}, "Zn–Zr": {"least_angstrom": 2.8, "mean_angstrom": 2.88, "film_atoms": 8, "film_atoms_near_the_least": 8, "near_means_within_angstrom": 0.35}, "Zn–C": {"least_angstrom": 2.11, "mean_angstrom": 2.78, "film_atoms": 8, "film_atoms_near_the_least": 4, "near_means_within_angstrom": 0.35}}, "in_the_top_angstrom_of_a_cell_of_the_bare_face": "1 C and 1 Zr", "area_angstrom2": 99.5, "film_principal_strains": [0.0511, -0.009], "angle_as_laid_between_film_shortest_in_plane_bond_and_face_shortest_repeat_degrees": 24.4, "k_mesh": [4, 2, 1], "crystals": ["CuZn is indexed in Pm-3m, with a = 2.906 Å, as DFT relaxed it. It started from the Crystallography Open Database's entry 9008814, which PET-MAD relaxed first."], "structure_relaxed_by_PET_MAD": {"cell_angstrom": [[3.326, 6.651, 0.0], [-13.302, 3.326, 0.0], [0.0, 0.0, 26.656]], "elements": ["Zr", "Zr", "Zr", "Zr", "Zr", "Zr", "Zr", "Zr", "Zr", "C", "C", "C", "C", "C", "C", "C", "C", "C", "Zr", "Zr", "Zr", "Zr", "Zr", "Zr", "Zr", "Zr", "Zr", "C", "C", "C", "C", "C", "C", "C", "C", "C", "Zr", "Zr", "Zr", "Zr", "Zr", "Zr", "Zr", "Zr", "Zr", "C", "C", "C", "C", "C", "C", "C", "C", "C", "Zr", "Zr", "Zr", "Zr", "Zr", "Zr", "Zr", "Zr", "Zr", "C", "C", "C", "C", "C", "C", "C", "C", "C", "Zn", "Zn", "Zn", "Zn", "Zn", "Zn", "Zn", "Zn", "Cu", "Cu", "Cu", "Cu", "Cu", "Cu", "Cu", "Cu", "Zn", "Zn", "Zn", "Zn", "Zn", "Zn", "Zn", "Zn", "Cu", "Cu", "Cu", "Cu", "Cu", "Cu", "Cu", "Cu", "Zn", "Zn", "Zn", "Zn", "Zn", "Zn", "Zn", "Zn", "Cu", "Cu", "Cu", "Cu", "Cu", "Cu", "Cu", "Cu", "Zn", "Zn", "Zn", "Zn", "Zn", "Zn", "Zn", "Zn", "Cu", "Cu", "Cu", "Cu", "Cu", "Cu", "Cu", "Cu"], "positions_angstrom": [[-8.314, 4.988, 5.564], [-8.314, 8.314, 5.564], [-4.988, 4.988, 5.564], [-4.988, 8.314, 5.564], [-1.663, 4.988, 5.564], [-4.988, 1.663, 5.564], [-11.639, 4.988, 5.564], [1.663, 4.988, 5.564], [-1.663, 1.663, 5.564], [-9.976, 3.324, 5.5], [-9.976, 6.65, 5.5], [-6.651, 3.324, 5.5], [-6.651, 6.65, 5.5], [-3.325, 3.324, 5.5], [-3.325, 6.65, 5.5], [-9.976, 9.976, 5.5], [0.0, 3.324, 5.5], [0.0, 6.65, 5.5], [-9.977, 3.326, 7.834], [-9.977, 6.651, 7.834], [-6.651, 3.326, 7.834], [-6.651, 6.651, 7.834], [-3.326, 3.326, 7.834], [-3.326, 6.651, 7.834], [0.0, 0.0, 7.834], [0.0, 3.326, 7.834], [0.0, 6.651, 7.834], [-8.314, 4.988, 7.834], [-8.314, 8.314, 7.834], [-4.988, 4.988, 7.834], [-4.988, 8.314, 7.834], [-1.663, 4.988, 7.834], [-4.988, 1.663, 7.834], [-11.639, 4.988, 7.834], [1.663, 4.988, 7.834], [-1.663, 1.663, 7.834], [-8.315, 4.991, 10.171], [-8.319, 8.319, 10.173], [-4.986, 4.989, 10.171], [-4.986, 8.308, 10.168], [-1.66, 4.988, 10.17], [-4.988, 1.67, 10.168], [-11.643, 4.992, 10.178], [1.67, 4.985, 10.177], [-1.655, 1.66, 10.173], [-9.978, 3.324, 10.19], [-9.974, 6.65, 10.22], [-6.654, 3.323, 10.203], [-6.657, 6.646, 10.199], [-3.317, 3.325, 10.201], [-3.32, 6.648, 10.204], [0.0, -0.002, 10.227], [-0.003, 3.321, 10.22], [0.002, 6.647, 10.188], [-9.978, 3.326, 12.419], [-9.974, 6.65, 12.488], [-6.655, 3.327, 12.457], [-6.652, 6.656, 12.446], [-3.319, 3.318, 12.45], [-3.314, 6.649, 12.46], [-9.973, 9.978, 12.511], [0.004, 3.327, 12.484], [0.008, 6.651, 12.415], [-8.327, 4.97, 12.534], [-8.298, 8.33, 12.529], [-4.987, 4.985, 12.491], [-4.994, 8.299, 12.495], [-1.645, 5.007, 12.541], [-4.979, 1.675, 12.499], [-11.629, 4.998, 12.518], [1.656, 4.975, 12.515], [-1.676, 1.645, 12.537], [-12.007, 11.33, 14.614], [-12.97, 13.703, 15.255], [-16.744, 13.145, 15.28], [-13.254, 16.76, 15.285], [-16.921, 16.258, 15.254], [-21.435, 14.99, 14.619], [-17.951, 18.579, 14.606], [-8.511, 14.928, 14.609], [-9.981, 9.962, 15.326], [-10.304, 13.005, 15.28], [-14.779, 11.712, 14.496], [-11.304, 15.283, 14.531], [-14.977, 14.934, 14.486], [-18.608, 14.699, 14.514], [-15.182, 18.212, 14.482], [-19.669, 16.929, 15.306], [-10.159, 11.477, 17.166], [-10.548, 14.544, 17.047], [-14.814, 13.472, 16.997], [-11.083, 17.219, 16.828], [-15.182, 16.444, 17.042], [-19.432, 15.329, 17.02], [-18.969, 12.646, 16.813], [-19.918, 18.441, 17.182], [-8.74, 16.377, 16.8], [-12.505, 12.31, 17.106], [-16.684, 11.631, 17.18], [-12.92, 15.289, 17.16], [-17.077, 14.62, 17.144], [-21.299, 13.558, 16.886], [-17.622, 17.541, 17.112], [-8.348, 13.25, 16.874], [-12.201, 11.016, 19.1], [-12.616, 13.926, 19.1], [-16.773, 13.094, 19.1], [-13.032, 16.836, 19.1], [-17.189, 16.004, 19.1], [-21.346, 15.173, 19.1], [-17.605, 18.914, 19.1], [-8.459, 14.757, 19.1], [-9.914, 9.977, 19.1], [-10.33, 12.886, 19.1], [-14.487, 12.055, 19.1], [-10.746, 15.796, 19.1], [-14.903, 14.965, 19.1], [-19.06, 14.134, 19.1], [-15.318, 17.875, 19.1], [-19.475, 17.043, 19.1], [-10.122, 11.432, 21.155], [-10.538, 14.342, 21.155], [-14.695, 13.51, 21.155], [-10.954, 17.251, 21.155], [-15.11, 16.42, 21.155], [-19.267, 15.588, 21.155], [-18.852, 12.679, 21.155], [-19.683, 18.498, 21.155], [-8.667, 16.212, 21.156], [-12.408, 12.471, 21.156], [-16.565, 11.639, 21.156], [-12.824, 15.381, 21.156], [-16.981, 14.549, 21.156], [-21.138, 13.718, 21.156], [-17.397, 17.459, 21.156], [-8.252, 13.302, 21.156]]}, "structure_relaxed_by_DFT": {"cell_angstrom": [[3.326, 6.651, 0.0], [-13.302, 3.326, 0.0], [0.0, 0.0, 26.656]], "elements": ["Zr", "Zr", "Zr", "Zr", "Zr", "Zr", "Zr", "Zr", "Zr", "C", "C", "C", "C", "C", "C", "C", "C", "C", "Zr", "Zr", "Zr", "Zr", "Zr", "Zr", "Zr", "Zr", "Zr", "C", "C", "C", "C", "C", "C", "C", "C", "C", "Zr", "Zr", "Zr", "Zr", "Zr", "Zr", "Zr", "Zr", "Zr", "C", "C", "C", "C", "C", "C", "C", "C", "C", "Zr", "Zr", "Zr", "Zr", "Zr", "Zr", "Zr", "Zr", "Zr", "C", "C", "C", "C", "C", "C", "C", "C", "C", "Zn", "Zn", "Zn", "Zn", "Zn", "Zn", "Zn", "Zn", "Cu", "Cu", "Cu", "Cu", "Cu", "Cu", "Cu", "Cu", "Zn", "Zn", "Zn", "Zn", "Zn", "Zn", "Zn", "Zn", "Cu", "Cu", "Cu", "Cu", "Cu", "Cu", "Cu", "Cu", "Zn", "Zn", "Zn", "Zn", "Zn", "Zn", "Zn", "Zn", "Cu", "Cu", "Cu", "Cu", "Cu", "Cu", "Cu", "Cu", "Zn", "Zn", "Zn", "Zn", "Zn", "Zn", "Zn", "Zn", "Cu", "Cu", "Cu", "Cu", "Cu", "Cu", "Cu", "Cu"], "positions_angstrom": [[-8.314, 4.988, 5.564], [-8.314, 8.314, 5.564], [-4.988, 4.988, 5.564], [-4.988, 8.314, 5.564], [-1.663, 4.988, 5.564], [-4.988, 1.663, 5.564], [-11.639, 4.988, 5.564], [1.663, 4.988, 5.564], [-1.663, 1.663, 5.564], [-9.976, 3.324, 5.5], [-9.976, 6.65, 5.5], [-6.651, 3.324, 5.5], [-6.651, 6.65, 5.5], [-3.325, 3.324, 5.5], [-3.325, 6.65, 5.5], [-9.976, 9.976, 5.5], [0.0, 3.324, 5.5], [0.0, 6.65, 5.5], [-9.977, 3.326, 7.834], [-9.977, 6.651, 7.834], [-6.651, 3.326, 7.834], [-6.651, 6.651, 7.834], [-3.326, 3.326, 7.834], [-3.326, 6.651, 7.834], [0.0, 0.0, 7.834], [0.0, 3.326, 7.834], [0.0, 6.651, 7.834], [-8.314, 4.988, 7.834], [-8.314, 8.314, 7.834], [-4.988, 4.988, 7.834], [-4.988, 8.314, 7.834], [-1.663, 4.988, 7.834], [-4.988, 1.663, 7.834], [-11.639, 4.988, 7.834], [1.663, 4.988, 7.834], [-1.663, 1.663, 7.834], [-8.316, 4.99, 10.167], [-8.323, 8.313, 10.17], [-4.99, 4.988, 10.172], [-4.986, 8.311, 10.164], [-1.664, 4.984, 10.167], [-4.994, 1.663, 10.165], [-11.647, 4.99, 10.176], [1.667, 4.985, 10.176], [-1.658, 1.662, 10.17], [-9.982, 3.326, 10.182], [-9.976, 6.655, 10.206], [-6.655, 3.326, 10.189], [-6.659, 6.649, 10.188], [-3.322, 3.326, 10.188], [-3.325, 6.649, 10.189], [-0.002, -0.001, 10.212], [-0.004, 3.32, 10.205], [0.003, 6.648, 10.182], [-9.975, 3.319, 12.41], [-9.981, 6.636, 12.492], [-6.662, 3.325, 12.464], [-6.655, 6.656, 12.447], [-3.328, 3.318, 12.448], [-3.321, 6.649, 12.466], [-9.979, 9.975, 12.517], [-0.001, 3.336, 12.488], [-0.007, 6.651, 12.411], [-8.338, 4.963, 12.513], [-8.3, 8.336, 12.529], [-4.992, 4.986, 12.477], [-5.001, 8.292, 12.47], [-1.645, 5.01, 12.51], [-4.982, 1.68, 12.472], [-11.638, 5.002, 12.513], [1.654, 4.969, 12.514], [-1.686, 1.639, 12.528], [-12.047, 11.307, 14.614], [-13.001, 13.688, 15.216], [-16.736, 13.139, 15.259], [-13.208, 16.769, 15.261], [-16.98, 16.256, 15.214], [-21.439, 15.009, 14.618], [-17.914, 18.635, 14.62], [-8.509, 14.894, 14.619], [-10.008, 9.971, 15.284], [-10.353, 12.965, 15.253], [-14.767, 11.735, 14.456], [-11.307, 15.252, 14.502], [-14.982, 14.977, 14.463], [-18.628, 14.655, 14.501], [-15.168, 18.175, 14.456], [-19.594, 16.937, 15.265], [-10.087, 11.469, 17.132], [-10.536, 14.565, 16.973], [-14.815, 13.459, 16.957], [-11.056, 17.244, 16.78], [-15.175, 16.443, 16.952], [-19.479, 15.311, 16.966], [-18.944, 12.666, 16.752], [-19.915, 18.441, 17.129], [-8.728, 16.383, 16.789], [-12.404, 12.358, 17.057], [-16.674, 11.628, 17.137], [-12.91, 15.274, 17.099], [-17.106, 14.637, 17.085], [-21.288, 13.497, 16.797], [-17.62, 17.53, 17.077], [-8.342, 13.296, 16.782], [-12.2, 11.018, 19.025], [-12.615, 13.928, 19.025], [-16.772, 13.096, 19.025], [-13.031, 16.837, 19.025], [-17.188, 16.006, 19.025], [-21.345, 15.175, 19.025], [-17.604, 18.916, 19.025], [-8.458, 14.759, 19.025], [-9.913, 9.978, 19.025], [-10.329, 12.888, 19.025], [-14.486, 12.057, 19.025], [-10.745, 15.798, 19.025], [-14.902, 14.967, 19.025], [-19.058, 14.135, 19.025], [-15.317, 17.877, 19.025], [-19.474, 17.045, 19.025], [-10.121, 11.433, 21.08], [-10.537, 14.343, 21.08], [-14.694, 13.512, 21.08], [-10.952, 17.253, 21.08], [-15.109, 16.422, 21.08], [-19.266, 15.59, 21.08], [-18.851, 12.68, 21.08], [-19.682, 18.5, 21.08], [-8.666, 16.214, 21.08], [-12.407, 12.473, 21.08], [-16.564, 11.641, 21.08], [-12.823, 15.382, 21.08], [-16.98, 14.551, 21.08], [-21.137, 13.72, 21.08], [-17.396, 17.461, 21.08], [-8.25, 13.304, 21.08]]}, "run_times": ["search of a film's placings with PET-MAD (136 atoms): 126 s on 16 vCPUs (AMD EPYC).", "r²SCAN+rVV10 relaxation of a slab, 5 runs (64 to 136 atoms): 49 to 640 s each on 16 vCPUs (AMD EPYC, Intel Xeon)."]}